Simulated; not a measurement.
{"material": "amorphous SiO₂/largely crystalline HfO₂ with an oxide layer of 75% V and 25% Ti", "family": "dipole layers between amorphous silica and largely crystalline hafnia", "design": {"dopant": "V", "codopant": "Ti", "share": 25}, "added_cations_1e14_per_cm2": {"Ti": 1.81, "V": 5.44}, "method": "Learned potentials made this structure. NEP89 quenched the two films, and PET-MAD relaxed them, and then, with every mass set to 25 u, melted the middle of the stack at 5000 K, held it at 3200 K for 4.5 ps, cooled it to 1400 K in 9 ps and then to 100 K, and relaxed it. r²SCAN at 500 eV (PAW, Γ point, dipole correction) then relaxed it for up to 12 steps, towards 0.12 eV/Å. Atoms tagged 0 stayed where the potentials put them, and those tagged 2 moved as one body. The undoped stacks' and crystalline oxides' values were calculated beforehand in the DFT code, with the same PAW files. A threshold shift is the vacuum step of a blank, which is the same stack with a layer of HfO₂, less this stack's.", "check_against_measurements": "This method missed its check: for six elements, differences between mean shifts were 0.32 V off, where 0.25 was allowed and predicting no change gives 0.44. That supports a large change's direction, and not its size. The other quantities are unchecked. Measured with Ti alone, in other stacks: about +0.25 V for 1 nm of its oxide (Maeng et al., Applied Physics Letters 96, 082905, 2010). No measured shift was compared for V.", "limits": "There is no silicon channel, gate metal or fixed charge, and the layer was put at the interface by hand. The potentials have no explicit long-range electrostatics. PET-MAD's energies favour large dipoles more than r²SCAN's do, so it probably exaggerates differences between layers. The slab's free faces can set its gap. The melt's height is fixed by an assumed volume for each oxide, which the added thickness mostly repeats.", "note": "This is one small glass. Its step scatters from glass to glass by 0.6 to 1.2 V, depending on the layer, so only the mean of many is a prediction. A state's shares are as the DFT code divides it among the atoms, and another division would give other shares.", "zero_of_the_shifts": "The blank only adds HfO₂ to HfO₂, which should shift nothing, yet its vacuum step lies 0.26 ± 0.05 V from that of the stack with no layer, for an unknown cause. So the zero of these shifts is unsure by about that much, and those from the blank were mostly more negative than the measured ones. This layer's mean shift is negative from the blank and positive from the stack with no layer, so the calculation doesn't show which way it moves a threshold.", "threshold_shift_of_all_cells_V": {"mean": -0.222, "standard_error": 0.061, "cells": 125, "mean_from_the_stack_with_no_layer": 0.061}, "r2SCAN": {"vacuum_step_hafnia_less_silica_eV": -1.111, "slab_gap_eV": 1.611, "highest_filled_state_shares": {"Si": 0.0, "O": 0.95, "Hf": 0.05, "V": 0.0, "Ti": 0.0}, "lowest_empty_state_shares": {"Si": 0.0, "O": 0.22, "Hf": 0.03, "V": 0.75, "Ti": 0.01}, "threshold_shift_V": -0.821, "largest_force_left_eV_per_angstrom": 0.486, "dopants": {"Ti": {"effective_coordination_number": 4.07, "oxygen_bond_angstrom": 1.85, "share_of_its_oxygens_on_Si": 0.22, "share_of_its_oxygens_on_Hf": 0.67}, "V": {"effective_coordination_number": 4.13, "oxygen_bond_angstrom": 1.737, "share_of_its_oxygens_on_Si": 0.16, "share_of_its_oxygens_on_Hf": 0.76}}, "Si_O_Si_bridges": 42, "oxygens_on_one_Si": 12, "O_O_bonds": 0}, "structure_from_the_learned_potentials": {"cell_angstrom": [10.5, 10.5, 30.0], "elements": "Si O O O O Si Si O O O Si O Si O O Si Si O Si Si O O O O O O O Si O O Si O O O O O O O Si O Si Si O O Si O Si O O O O Si O O O O Si O O O Si O O Si O O Si O O Si Si Si O Hf Hf O O O O O O O O Hf O Hf O O O O O Hf O Hf O Hf O O O O O Hf Hf O O Hf Hf O O O O O Hf Hf O O O O Hf Hf O O O O Hf Hf O O O O Hf Hf O O Hf Hf O Hf Hf O O O Hf O V V O V O O O O Ti V O O O O V O O O O O O O O V O O Ti", "tags": "000001011011011100101010101100101100001101100101011011011110000110100100221222121111112221212121122121112212111222111122122112111222222112212211111111111111111111111111111", "positions_angstrom": [[2.89, 8.423, 5.918], [7.888, 6.806, 6.266], [8.286, 2.009, 7.245], [9.665, 8.575, 5.77], [4.387, 8.602, 5.343], [9.373, 2.228, 12.35], [6.776, 9.222, 8.8], [4.211, 3.473, 9.811], [8.502, 6.127, 13.726], [8.072, 8.752, 7.936], [6.244, 9.737, 15.547], [0.282, 5.193, 12.716], [1.938, 3.24, 6.985], [7.328, 10.451, 9.707], [6.368, 5.328, 15.339], [9.608, 6.148, 9.84], [1.843, 8.073, 8.459], [3.144, 2.26, 6.506], [10.14, 8.809, 11.072], [1.388, 6.0, 6.46], [6.071, 2.176, 10.88], [4.971, 0.527, 5.753], [0.343, 10.163, 10.598], [1.742, 9.541, 5.561], [8.661, 5.862, 11.127], [8.966, 5.626, 8.455], [9.912, 7.745, 9.871], [9.151, 5.249, 12.558], [0.643, 9.047, 7.918], [0.4, 2.81, 6.681], [0.62, 1.163, 10.151], [2.182, 4.626, 6.222], [0.723, 8.214, 12.137], [8.731, 3.683, 12.499], [7.006, 9.18, 5.508], [5.868, 2.868, 6.197], [1.496, 6.551, 7.992], [10.315, 5.756, 6.162], [2.223, 7.908, 11.568], [6.1, 8.209, 9.902], [8.16, 8.385, 6.342], [5.916, 2.554, 12.49], [8.335, 1.224, 11.689], [10.125, 0.452, 6.29], [8.85, 5.644, 6.831], [2.213, 1.494, 10.058], [0.329, 9.528, 6.38], [2.231, 8.223, 9.978], [4.987, 1.571, 8.257], [0.118, 2.168, 11.34], [3.475, 8.726, 12.123], [9.874, 1.693, 7.262], [2.478, 6.326, 11.759], [6.781, 1.906, 13.738], [2.157, 7.042, 5.483], [8.691, 9.148, 11.684], [7.649, 10.351, 11.304], [0.502, 5.396, 10.156], [4.994, 10.389, 14.792], [5.635, 9.435, 7.673], [4.702, 1.822, 6.664], [6.578, 3.609, 8.559], [3.113, 8.473, 7.535], [1.366, 5.172, 11.512], [4.415, 2.165, 13.012], [1.97, 3.516, 8.57], [2.667, 3.067, 9.95], [10.328, 1.296, 8.747], [8.047, 4.34, 6.367], [5.534, 2.658, 9.399], [7.188, 3.207, 7.089], [5.518, 9.542, 6.06], [3.504, 2.069, 22.83], [0.003, 0.598, 24.223], [0.266, 8.001, 17.088], [6.999, 2.068, 22.834], [5.248, 4.556, 24.599], [5.254, 6.997, 24.65], [5.303, 8.566, 21.042], [5.255, 9.805, 24.596], [2.183, 3.821, 11.283], [2.36, 6.03, 20.339], [10.195, 9.39, 18.475], [3.519, 9.505, 20.476], [1.236, 1.296, 17.334], [7.94, 6.804, 15.481], [0.0, 4.596, 22.642], [10.498, 7.32, 22.837], [0.008, 9.847, 22.638], [8.839, 8.994, 21.01], [1.756, 9.802, 24.593], [8.339, 10.092, 17.478], [3.501, 4.597, 22.644], [8.623, 2.428, 19.234], [0.001, 2.071, 22.836], [3.638, 4.331, 20.441], [1.649, 8.686, 20.997], [3.501, 7.317, 22.84], [8.749, 4.556, 24.598], [5.25, 5.75, 20.947], [7.006, 7.316, 22.831], [5.045, 1.388, 18.182], [5.357, 8.363, 11.732], [7.793, 6.174, 20.385], [1.755, 1.744, 24.646], [3.504, 0.598, 24.221], [6.737, 4.048, 17.023], [8.747, 7.0, 24.657], [9.031, 1.29, 16.692], [7.414, 8.458, 18.867], [8.231, 3.35, 20.85], [3.507, 9.842, 22.639], [7.002, 5.85, 24.226], [8.75, 3.186, 23.125], [5.342, 3.288, 21.034], [1.535, 6.522, 17.66], [7.97, 0.45, 19.33], [3.679, 2.676, 18.946], [7.0, 0.6, 24.225], [8.751, 8.436, 23.122], [10.31, 1.465, 19.864], [1.749, 4.552, 24.598], [8.755, 9.809, 24.59], [0.96, 3.884, 18.248], [1.655, 2.216, 19.23], [1.751, 8.433, 23.122], [2.134, 0.375, 19.935], [5.181, 0.271, 19.844], [1.982, 3.27, 20.916], [5.249, 1.749, 24.652], [5.25, 3.188, 23.124], [5.254, 8.434, 23.123], [1.745, 6.994, 24.652], [7.002, 9.846, 22.641], [10.497, 5.848, 24.228], [6.925, 9.658, 20.545], [8.819, 4.026, 17.906], [1.752, 3.186, 23.122], [3.498, 5.848, 24.229], [5.173, 2.606, 16.225], [8.749, 1.749, 24.652], [7.002, 4.594, 22.643], [0.134, 9.926, 20.458], [6.389, 4.492, 19.023], [6.513, 4.702, 20.708], [2.202, 0.347, 16.394], [3.629, 0.211, 17.289], [8.04, 6.857, 18.915], [9.617, 1.725, 13.912], [7.672, 10.47, 15.164], [6.836, 2.3, 18.113], [6.264, 10.185, 17.144], [4.476, 1.647, 14.746], [2.854, 6.589, 18.851], [9.956, 6.135, 16.17], [7.414, 6.139, 17.421], [9.763, 6.704, 18.715], [1.432, 9.286, 16.118], [5.469, 5.358, 13.761], [2.672, 1.314, 15.025], [5.672, 6.862, 12.916], [6.324, 9.99, 12.146], [7.966, 3.266, 15.565], [6.062, 4.177, 12.608], [3.964, 5.381, 18.538], [8.917, 8.442, 16.388], [3.964, 5.039, 14.114], [8.3, 1.701, 15.057], [6.491, 8.18, 15.285], [3.463, 8.202, 18.929], [10.321, 5.106, 17.695]]}, "structure_after_r2SCAN": {"cell_angstrom": [10.5, 10.5, 30.0], "elements": "Si O O O O Si Si O O O Si O Si O O Si Si O Si Si O O O O O O O Si O O Si O O O O O O O Si O Si Si O O Si O Si O O O O Si O O O O Si O O O Si O O Si O O Si O O Si Si Si O Hf Hf O O O O O O O O Hf O Hf O O O O O Hf O Hf O Hf O O O O O Hf Hf O O Hf Hf O O O O O Hf Hf O O O O Hf Hf O O O O Hf Hf O O O O Hf Hf O O Hf Hf O Hf Hf O O O Hf O V V O V O O O O Ti V O O O O V O O O O O O O O V O O Ti", "tags": "000001011011011100101010101100101100001101100101011011011110000110100100221222121111112221212121122121112212111222111122122112111222222112212211111111111111111111111111111", "positions_angstrom": [[2.89, 8.423, 5.918], [7.888, 6.806, 6.266], [8.286, 2.009, 7.245], [9.665, 8.575, 5.77], [4.387, 8.602, 5.343], [9.303, 2.172, 12.36], [6.776, 9.222, 8.8], [4.196, 3.459, 9.83], [8.261, 6.019, 13.601], [8.072, 8.752, 7.936], [5.923, 9.696, 15.349], [0.156, 5.147, 12.705], [1.938, 3.24, 6.985], [7.308, 10.439, 9.71], [5.963, 5.227, 15.112], [9.588, 6.143, 9.834], [1.843, 8.073, 8.459], [3.144, 2.26, 6.506], [10.086, 8.799, 11.065], [1.388, 6.0, 6.46], [6.017, 2.067, 10.83], [4.971, 0.527, 5.753], [0.29, 10.154, 10.594], [1.742, 9.541, 5.561], [8.592, 5.825, 11.061], [8.966, 5.626, 8.455], [9.888, 7.735, 9.865], [9.025, 5.179, 12.486], [0.643, 9.047, 7.918], [0.4, 2.81, 6.681], [0.581, 1.16, 10.173], [2.182, 4.626, 6.222], [0.645, 8.221, 12.157], [8.625, 3.615, 12.404], [7.006, 9.18, 5.508], [5.868, 2.868, 6.197], [1.496, 6.551, 7.992], [10.315, 5.756, 6.162], [2.141, 7.907, 11.593], [6.072, 8.206, 9.884], [8.16, 8.385, 6.342], [5.786, 2.447, 12.415], [8.347, 1.134, 11.639], [10.125, 0.452, 6.29], [8.85, 5.644, 6.831], [2.178, 1.493, 10.077], [0.329, 9.528, 6.38], [2.194, 8.184, 9.99], [4.987, 1.571, 8.257], [0.092, 2.138, 11.394], [3.383, 8.757, 12.121], [9.874, 1.693, 7.262], [2.368, 6.329, 11.82], [6.792, 1.829, 13.538], [2.157, 7.042, 5.483], [8.63, 9.074, 11.683], [7.604, 10.285, 11.306], [0.474, 5.388, 10.164], [4.702, 10.392, 14.595], [5.635, 9.435, 7.673], [4.702, 1.822, 6.664], [6.578, 3.609, 8.559], [3.113, 8.473, 7.535], [1.29, 5.15, 11.543], [4.305, 2.053, 12.949], [1.97, 3.516, 8.57], [2.641, 3.063, 9.961], [10.328, 1.296, 8.747], [8.047, 4.34, 6.367], [5.516, 2.656, 9.381], [7.188, 3.207, 7.089], [5.518, 9.542, 6.06], [3.083, 1.88, 22.652], [-0.418, 0.41, 24.045], [-0.154, 7.852, 16.944], [6.578, 1.88, 22.657], [4.828, 4.367, 24.422], [4.834, 6.809, 24.473], [4.87, 8.39, 20.866], [4.834, 9.617, 24.418], [2.149, 3.826, 11.288], [1.976, 5.867, 20.209], [9.761, 9.207, 18.33], [3.093, 9.328, 20.301], [0.806, 1.158, 17.147], [7.576, 6.75, 15.282], [-0.42, 4.408, 22.465], [10.077, 7.131, 22.66], [-0.412, 9.659, 22.461], [8.413, 8.855, 20.83], [1.335, 9.614, 24.416], [7.958, 9.963, 17.316], [3.08, 4.409, 22.466], [8.18, 2.268, 19.057], [-0.419, 1.883, 22.659], [3.222, 4.144, 20.279], [1.231, 8.508, 20.809], [3.081, 7.129, 22.662], [8.329, 4.368, 24.42], [4.798, 5.64, 20.843], [6.585, 7.127, 22.654], [4.616, 1.251, 18.023], [5.25, 8.358, 11.675], [7.459, 6.036, 20.462], [1.335, 1.556, 24.468], [3.084, 0.41, 24.043], [6.332, 4.006, 16.869], [8.327, 6.812, 24.48], [8.591, 1.233, 16.719], [6.948, 8.13, 18.746], [7.836, 3.17, 20.678], [3.087, 9.654, 22.462], [6.581, 5.661, 24.049], [8.329, 2.998, 22.947], [4.992, 3.188, 20.796], [1.06, 6.368, 17.608], [7.464, 0.288, 19.135], [3.233, 2.503, 18.779], [6.58, 0.412, 24.048], [8.33, 8.247, 22.945], [9.861, 1.273, 19.701], [1.328, 4.364, 24.421], [8.335, 9.62, 24.413], [0.508, 3.723, 18.11], [1.196, 2.046, 19.077], [1.33, 8.245, 22.944], [1.713, 0.202, 19.742], [4.725, 0.079, 19.636], [1.57, 3.089, 20.746], [4.829, 1.561, 24.475], [4.83, 3.0, 22.947], [4.834, 8.246, 22.946], [1.325, 6.806, 24.474], [6.581, 9.657, 22.464], [10.076, 5.66, 24.05], [6.5, 9.447, 20.358], [8.369, 3.908, 17.775], [1.332, 2.998, 22.945], [3.078, 5.659, 24.052], [4.751, 2.493, 16.032], [8.329, 1.56, 24.474], [6.582, 4.405, 22.466], [-0.288, 9.756, 20.306], [6.185, 4.77, 18.865], [6.118, 4.672, 20.626], [1.746, 0.207, 16.186], [3.235, 0.129, 16.982], [7.473, 6.497, 18.826], [9.458, 1.699, 13.947], [7.398, 10.419, 15.082], [6.277, 2.368, 18.102], [5.89, 10.07, 16.969], [3.937, 1.552, 14.65], [2.444, 6.409, 18.711], [9.594, 6.01, 16.013], [7.022, 6.02, 17.089], [9.183, 6.504, 18.542], [1.024, 9.125, 15.959], [5.129, 5.227, 13.548], [2.136, 1.135, 14.763], [5.399, 6.736, 12.718], [6.278, 9.932, 12.159], [7.619, 3.203, 15.483], [5.88, 4.066, 12.484], [3.536, 5.168, 18.384], [8.556, 8.342, 16.182], [3.629, 4.824, 13.858], [8.009, 1.66, 14.949], [6.144, 8.149, 15.003], [3.062, 8.012, 18.748], [9.87, 4.949, 17.524]]}, "run_times": ["melt and quench of 2 cells with the learned potential PET-MAD, 64 runs (171 atoms): 2,806 to 5,474 s each on 4 vCPUs (AMD EPYC, Intel Xeon).", "r²SCAN relaxation, 127 runs (171 atoms): 115 to 875 s each on 16 vCPUs (AMD EPYC, Intel Xeon).", "HSE06 single point, 4 runs (171 atoms): 516 to 1,240 s each on 16 vCPUs (AMD EPYC, Intel Xeon)."]}